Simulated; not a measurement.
{"formula": "Ca5N2S2", "space_group": "C2/m", "property": "dielectric response", "method": {"name": "r²SCAN perturbation theory, at 0 K", "program": "dft", "known_error": "In our tests against measurements, in r²SCAN, electronic permittivities of main-group and closed-shell compounds were typically 4% too high (65 crystals), and static ones under 20 were 4% off (85, mostly measured at room temperature)."}, "notes": ["The indices and the reflectance, at normal incidence, hold well below the gap and above the vibrations, and the polarisability is by Clausius and Mossotti's relation. A single permittivity is a mean over directions, and the single index and the reflectance follow from the mean electronic permittivity. The principal indices are listed lowest first, and the birefringence is their spread.", "Tensors have x along a and y in the plane of a and b, and a Born tensor is that of the atom at its site's listed position, with a row for each direction of the field. An element's sites are numbered in the structure's order.", "The listed frequencies are harmonic, at Γ and transverse, with each degenerate set given once. Stability away from Γ wasn't calculated.", "The remaining notes are on the crystal's structure and ground state.", "The gap in r²SCAN is typically 20 to 30% too narrow, by our tests."], "caution": "Some of these results are doubtful; see the notes after them.", "values": {"static_permittivity": 15.0, "electronic_permittivity": 5.05, "ionic_permittivity": 10.0, "refractive_index": 2.25, "principal_refractive_indices": [2.234, 2.24, 2.264], "birefringence": 0.03, "reflectance_below_the_gap": 0.147, "electronic_polarisability_Å3_per_formula_unit": 25.5, "static_permittivity_tensor": [[13.9, 0, 0.5], [0, 11.1, 0], [0.5, 0, 20.1]], "electronic_permittivity_tensor": [[5.02, 0, -0.05], [0, 5.02, 0], [-0.05, 0, 5.1]], "born_charges_e": [{"site": "Ca1", "mean": 2.37, "tensor": [[1.89, 0, -0.46], [0, 2.72, 0], [-0.43, 0, 2.49]]}, {"site": "Ca2", "mean": 2.07, "tensor": [[2.41, 0, 0], [0, 1.66, 0], [-0.04, 0, 2.14]]}, {"site": "Ca3", "mean": 2.1, "tensor": [[1.95, 0, 0.33], [0, 2.31, 0], [0.27, 0, 2.03]]}, {"site": "N", "mean": -3.09, "tensor": [[-3.0, 0, -0.08], [0, -3.05, 0], [-0.05, 0, -3.22]]}, {"site": "S", "mean": -2.26, "tensor": [[-2.3, 0, -0.02], [0, -2.28, 0], [0.03, 0, -2.2]]}], "infrared_active_frequencies_cm-1": [102, 160, 167, 190, 204, 204, 239, 244, 284, 309, 381, 400], "permittivity_that_each_adds": [2.45, 0.17, 0.13, 1.27, 0.16, 0.28, 2.22, 0.75, 0.36, 0.56, 0.98, 0.68], "other_optical_frequencies_cm-1": [133, 149, 169, 198, 225, 229, 255, 258, 304, 344, 378, 424], "highest_polar_longitudinal_frequency_cm-1": 498}, "structure": {"cell": {"a": 13.064, "b": 4.607, "c": 7.53, "beta": 124.93}, "sites": [["Ca", "2a", 0, 0, 0], ["Ca", "4i", 0.1191, 0, 0.7338], ["Ca", "4i", 0.3518, 0, 0.6208], ["N", "4i", 0.1126, 0, 0.4173], ["S", "4i", 0.3768, 0, 0.0327]], "relaxed_in": "r²SCAN", "starting_structure": "a calculated one from the Alexandria database"}, "ground_state": {"method": "r²SCAN", "program": "dft", "energy_above_hull_meV_per_atom": 63, "magnetic_order": "none"}, "notes_on_the_results": {"notes": ["The k-mesh may be coarse for the vibrations. It wasn't refined further, since a small error in their forces would change the static permittivity by under 4%.", "Of the 10.0 that the ions add to the mean permittivity, 2.45 comes from the vibration at 102 cm⁻¹ (kinetic energy 90% Ca), 2.22 from that at 239 cm⁻¹ (44% S, 42% Ca and 14% N) and 1.27 from that at 190 cm⁻¹ (60% S and 32% Ca). The polar vibrations' mean frequency, weighted by what each adds and taken over inverse squares, is 165 cm⁻¹.", "The lowest optical vibration's kinetic energy is 90% Ca, and the highest one's 92% N.", "The structure's symmetry forbids piezoelectricity."]}, "run_times": {"this_property": ["r²SCAN DFPT Γ-point phonons, permittivity and Born charges with their ground state (9 atoms, 72 k-points, further k-points of its own for the field's response): 27 s on 16 vCPUs (AMD EPYC)."]}}